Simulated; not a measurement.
{"formula": "La2NiRh3", "space_group": "R-3m", "property": "optical response and colour of a metal", "method": {"name": "r²SCAN", "program": "dft", "known_error": "In our tests on 21 metals, its reflectance near 633 nm missed the measured one by 4 percentage points in the median, but by 19 to 28 in copper, TiN and AuAl₂, and in an earlier test by 38 in VN."}, "notes": ["The spectrum is that of independent particles, without local fields or spin–orbit coupling. The free electrons' damping isn't calculated, but taken as 0.1 eV. The transitions between bands are smeared by 0.1 eV, and their lifetimes, which would smooth peaks and dips, are left out.", "A reflectance is a flat surface's at normal incidence, and the colour is that of its mirror reflection in daylight. They and ε are means over polarisations. The film is free-standing and has that mean ε, and the sunlight is AM1.5G. The sphere is far smaller than the wavelength, and a value for a range is a mean over photon energy. The dip is the lowest clear local minimum from 390 to 750 nm, and its place is only rough.", "r²SCAN misplaces the f levels of La, so the transitions from or to them are unreliable.", "The lowest plasmon is taken as the first energy at which ε₁ rises through zero with an ε₂ under 2, or under 5 if that zero is sharp. The strongest peak of energy loss can lie far higher. Over 8 eV ε₁ often grazes zero, so the plasmon can be many eV wide, and another zero could have counted. Its energy hasn't been tested against measurement."], "values": {"unscreened_plasma_energy_of_free_electrons_eV": 3.35, "least_unscreened_plasma_energy_over_polarisations_eV": 3.2, "polarisation_of_plasmon_and_onset": "none, as they are those of the mean ε", "lowest_plasmon_eV": 10.65, "interband_onset_eV": null, "reflectance_percent": {"450 nm": 52, "550 nm": 53, "633 nm": 62, "650 nm": 63}, "permittivity_at_633_nm": {"ε1": -5.6, "ε2": 25}, "dip_in_reflectance": {"wavelength_nm": 460, "reflectance_percent": 52}, "interband_ε2": {"0.5 eV": 59, "0.75 eV": 54, "1 eV": 41, "1.25 eV": 42, "1.5 eV": 40, "2 eV": 23, "3 eV": 19, "5 eV": 9.5}, "plasmonic_quality_−ε1/ε2_at_633_nm": 0.23, "colour_CIELAB": {"L*": 79, "a*": 5, "b*": 3, "C*": 6}, "sunlight_absorbed_by_an_opaque_piece_percent": 40, "daylight_through_a_10_nm_film_percent": 22, "width_of_hyperbolic_range_eV": 0.0, "absorption_of_a_small_sphere_in_water_um2_per_um3": {"400 to 700 nm": 12, "700 to 1350 nm": 3.5}, "mean_interband_ε2_from_800_to_2500_nm": 46}, "structure": {"cell": {"a": 5.473, "c": 12.504}, "sites": [["La", "6c", 0, 0, 0.372], ["Ni", "3a", 0, 0, 0], ["Rh", "9d", 0.5, 0, 0.5]], "relaxed_in": "r²SCAN", "starting_structure": "a guess, made by putting other elements into another crystal's structure, and relaxing or resizing it with learned potentials"}, "ground_state": {"method": "r²SCAN", "program": "dft", "energy_above_hull_meV_per_atom": 0, "magnetic_order": "none"}, "notes_on_the_results": {"notes": ["The free electrons' plasma energy is 3.35 eV (3.4 across c and 3.2 along c). The mean ε₁ first rises through zero at 0.53 eV, but with an ε₂ of 65 that is too damped to count as a plasmon. The lowest zero that is sharp, or has little loss, is the plasmon at 10.65 eV.", "The mean ε₂ of the transitions between bands is already over 1 at 0.3 eV, the lowest energy that is looked at, so no onset is given. A clear window, in which it stays under 1 just above the plasmon, is looked for only where the plasmon lies under 5 eV.", "At 633 nm, depending on the polarisation, it reflects 63% across c and 59% along c, a contrast of 4 points.", "The absorption of a small sphere of it in water has no strong, clear peak between 0.5 and 5 eV, but rises to 54 μm² per μm³ by 5 eV. The sphere's plasmon needs ε₁ near −3.5 and a small ε₂.", "From 2.92 eV to 3.35 eV, ε₁ is negative for one polarisation and positive for another, and that is the widest of several such stretches. But to count as hyperbolic it has to be larger in size than ε₂ in both, and no such range is 0.05 eV wide. Within that stretch it comes nearest at 3.29 eV, where ε is −0.77 + 18i across c and 1.0 + 23i along c."]}, "run_times": {"this_property": ["r²SCAN single point with independent-particle optics (6 atoms, 676 k-points, 338-point k-mesh for the optics, 124 bands, k·p interpolation between the k-points): 77 s on 4 vCPUs (AMD EPYC)."]}}